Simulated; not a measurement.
{"formula": "Ti4Pt5Al", "space_group": "P4/mmm", "property": "orbital make-up of the electronic states", "method": {"name": "r²SCAN, with Löwdin's projections of the states", "program": "our DFT code", "known_error": "In our tests on 61 crystals, our DFT code and VASP agreed within 0.05 eV on a centre and 1 point on a share nine times in ten, but another choice of orbitals often changes a share by 10 to 60% of itself, and typically moves a centre by 0.1 eV, or by 0.3 for an early metal's d and 0.7 for a metal's p."}, "notes": ["Our DFT code projects the states on free atoms' orbitals, made orthogonal by Löwdin's method, and our own script averages over energy, so counts and shares are approximate.", "A shell's centre is the mean energy of the middle 80% of its filled states, over all its element's atoms, and its marks are the means around their 10% and 90% points. Its count includes its share of the bonds, so a formally empty shell has one too.", "Energies are from the Fermi level, and states are counted down to −12 eV, or −17 for Ti 3d and Al 3p. A shell may have gaps between its marks, so its centre is a mean and needn't be a level. Weight in a distant band can pull a mark far out, and the centre too.", "Densities of states are of both spins, and are converged to about 5%, except beside narrow peaks and in dips. Those at the Fermi level are averaged over about 0.1 eV, so beside a steep edge they take in its tail.", "The rest of the states lies in shells that aren't named, such as most elements' outer s, or in no orbital, as between the atoms. Most metals' empty p shells aren't projected on, so their neighbours' counts and shares take in part of that weight.", "These states are calculated without spin–orbit coupling, which would split Pt 5d."], "caution": "The crystal's structure or ground state is in some doubt; see the notes after the results.", "values": {"filled_shells": {"Ti 3d": {"electrons_per_atom": 2.8, "centre_eV": -2.49, "lower_mark_eV": -5.6, "upper_mark_eV": -0.2}, "Pt 5d": {"electrons_per_atom": 8.9, "centre_eV": -4.24, "lower_mark_eV": -5.9, "upper_mark_eV": -2.3}, "Al 3p": {"electrons_per_atom": 2.3, "centre_eV": -4.48, "lower_mark_eV": -8.0, "upper_mark_eV": -0.7}}, "states_at_the_fermi_level_per_eV_per_atom": 0.7, "mean_states_per_eV_per_atom_in_ranges_from_the_fermi_level": {"−1.5 to 0 eV": 0.59, "−0.3 to 0 eV": 0.79, "0 to 0.3 eV": 0.86, "0 to 1.5 eV": 1.12}, "shares_at_the_fermi_level_percent": {"Ti 3d": 66, "Pt 5d": 17, "Al 3p": 4, "the rest": 14}, "states_at_the_fermi_level_per_eV_per_atom_of_its_element": {"Ti 3d": 1.16, "Pt 5d": 0.23, "Al 3p": 0.29}}, "structure": {"cell": {"a": 3.344, "c": 13.89}, "sites": [["Ti", "2g", 0, 0, 0.1003], ["Ti", "2g", 0, 0, 0.2978], ["Pt", "1c", 0.5, 0.5, 0], ["Pt", "2h", 0.5, 0.5, 0.2004], ["Pt", "2h", 0.5, 0.5, 0.4008], ["Al", "1b", 0, 0, 0.5]], "relaxed_in": "r²SCAN", "starting_structure": "a calculated one from the Alexandria database"}, "ground_state": {"method": "r²SCAN", "program": "our DFT code", "energy_above_hull_meV_per_atom": 107, "magnetic_order": "antiferromagnetic"}, "notes_on_the_results": {"notes": ["Within 1.5 eV of the Fermi level the density of states, per eV and atom and averaged over about 0.1 eV, is highest (1.45) at +1.00 eV. Within 1.5 eV of the Fermi level it is lowest (0.43) at −1.30 eV.", "The remaining notes are on the crystal's structure and ground state.", "DFT often gives a metal weak moments that the real one lacks, so this one's may not be real."]}, "run_times": {"this_property": ["Our DFT code, r²SCAN single point with density of states (10 atoms, 363 k-points, 2,000-point k-mesh for the density of states, spin-polarised): 51 s on 16 vCPUs (AMD EPYC)."]}}